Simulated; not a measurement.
{"formula": "V2FeRh5", "space_group": "Pbam", "property": "altermagnetism and spin splitting", "method": {"name": "r²SCAN", "program": "dft", "known_error": "Its classing of a given order agreed with a second analysis for all 137 antiferromagnets in our tests, so it is as sure as the calculated order and structure."}, "notes": ["In the calculated order, spins are opposed in all of the Fe–V pairs at 2.72 Å and in none of the Fe–Fe pairs at 3.80 Å. The real crystal's pattern can be another.", "The remaining notes are on the crystal's structure and ground state.", "r²SCAN puts the magnetic metals Cr, Fe and Co too low in energy beside many of their compounds, so one that has been made can seem unstable, most of all where that element is among its competing phases.", "r²SCAN can give a metal moments that are too large, or that the real one lacks, and can choose the wrong order."], "caution": "The crystal's structure or ground state is in some doubt; see the notes after the results.", "values": {"is_altermagnet": false, "largest_spin_moment_within_a_sphere_μB": 2.95, "best_other_order_less_best_altermagnet_meV_per_magnetic_atom": -5.9}, "structure": {"cell": {"a": 5.303, "b": 10.566, "c": 3.797}, "sites": [["V", "4g", 0.2349, 0.3732, 0], ["Fe", "2b", 0, 0, 0.5], ["Rh", "2d", 0, 0.5, 0.5], ["Rh", "4g", 0.2316, 0.1202, 0], ["Rh", "4h", 0.0242, 0.7532, 0.5]], "relaxed_in": "r²SCAN", "starting_structure": "a calculated one from the Alexandria database"}, "ground_state": {"method": "r²SCAN", "program": "dft", "energy_above_hull_meV_per_atom": 25, "magnetic_order": "antiferromagnetic"}, "notes_on_the_results": {"notes": ["It isn't an altermagnet, since a translation takes one spin's atoms to the other's, which makes the two spins' bands the same at every k-point. Of the orders that were searched, the best altermagnet lies 5.9 meV per magnetic atom higher.", "The remaining notes are on the crystal's structure and ground state.", "In its magnetic order, a distortion shifts atoms by up to 0.01 Å, which is averaged out in the structure that is given."]}}